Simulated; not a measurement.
{"formula": "BaCaSn3", "space_group": "Cmce", "property": "orbital make-up of the electronic states", "method": {"name": "r²SCAN, with Löwdin's projections of the states", "program": "our DFT code", "known_error": "In our tests on 61 crystals, our DFT code and VASP agreed within 0.05 eV on a centre and 1 point on a share nine times in ten, but another choice of orbitals often changes a share by 10 to 60% of itself, and typically moves a centre by 0.1 eV, or by 0.3 for an early metal's d and 0.7 for a metal's p."}, "notes": ["Our DFT code projects the states on free atoms' orbitals, made orthogonal by Löwdin's method, and our own script averages over energy, so counts and shares are approximate.", "A shell's centre is the mean energy of the middle 80% of its filled states, over all its element's atoms, and its marks are the means around their 10% and 90% points. Its count includes its share of the bonds, so a formally empty shell has one too.", "Energies are from the Fermi level, and states are counted down to −17 eV. A shell may have gaps between its marks, so its centre is a mean and needn't be a level. Weight in a distant band can pull a mark far out, and the centre too.", "Densities of states are of both spins, and are converged to about 5%, except beside narrow peaks and in dips. Those at the Fermi level are averaged over about 0.1 eV, so beside a steep edge they take in its tail.", "The rest of the states lies in shells that aren't named, such as most elements' outer s, or in no orbital, as between the atoms. Most metals' empty p shells aren't projected on, so their neighbours' counts and shares take in part of that weight.", "The empty d shells of Ba and Ca are projected on for the shares, and not for the counts.", "The d shells of Ba and Ca are wide enough to take in part of the neighbours' states, so their weight at the Fermi level can be too high.", "These states are calculated without spin–orbit coupling, which would split Ba 5p and Sn 5p."], "caution": "The crystal's structure or ground state is in some doubt; see the notes after the results.", "structure": {"cell": {"a": 16.049, "b": 9.536, "c": 17.355}, "sites": [["Ba", "8d", 0.2181, 0, 0], ["Ba", "8f", 0, 0.1775, 0.4143], ["Ca", "16g", 0.1342, 0.0093, 0.2288], ["Sn", "8f", 0, 0.0675, 0.0857], ["Sn", "8f", 0, 0.2204, 0.7181], ["Sn", "16g", 0.1186, 0.1876, 0.5929], ["Sn", "16g", 0.2246, 0.236, 0.3353]], "relaxed_in": "r²SCAN", "starting_structure": "a measured one from the Crystallography Open Database"}, "values": {"filled_shells": {"Ba 5p": {"electrons_per_atom": 6.0, "centre_eV": -14.32, "lower_mark_eV": -14.4, "upper_mark_eV": -14.2}, "Sn 5s": {"electrons_per_atom": 1.6, "centre_eV": -7.18, "lower_mark_eV": -9.8, "upper_mark_eV": -3.7}, "Sn 5p": {"electrons_per_atom": 3.2, "centre_eV": -2.29, "lower_mark_eV": -6.3, "upper_mark_eV": -0.9}}, "states_at_the_fermi_level_per_eV_per_atom": 0.13, "mean_states_per_eV_per_atom_in_ranges_from_the_fermi_level": {"−1.5 to 0 eV": 0.49, "−0.3 to 0 eV": 0.13, "0 to 0.3 eV": 0.32, "0 to 1.5 eV": 0.52}, "shares_at_the_fermi_level_percent": {"Sn 5p": 53, "Ba 5d": 21, "Ca 3d": 17, "Sn 5s": 3, "the rest": 7}, "states_at_the_fermi_level_per_eV_per_atom_of_its_element": {"Ba 5d": 0.13, "Ca 3d": 0.11, "Sn 5s": 0.007, "Sn 5p": 0.11}}, "ground_state": {"method": "r²SCAN", "program": "our DFT code", "energy_above_hull_meV_per_atom": 12, "magnetic_order": "none"}, "notes_on_the_results": {"notes": ["Within 1.5 eV of the Fermi level the density of states, per eV and atom and averaged over about 0.1 eV, is highest (0.98) at −1.25 eV. Within 1.5 eV of the Fermi level it is lowest (0.095) at −0.05 eV.", "The remaining notes are on the crystal's structure and ground state.", "The ground state's bands, in r²SCAN, touch or overlap only slightly, and that functional can close a real gap."]}, "run_times": {"this_property": ["Our DFT code, r²SCAN single point with density of states, 2 runs (40 atoms, 75 k-points, 256-point k-mesh for the density of states): 7.8 to 8.1 min each on 16 vCPUs (AMD EPYC).", "Of these, the runs added for the analysis of the shells (methods run: r²SCAN) used 2.1 vCPU-hours.", "Of these, the runs added for the analysis of the Fermi level (methods run: r²SCAN) used 2.1 vCPU-hours.", "A calculation may also rest on runs that weren't added for it."]}}